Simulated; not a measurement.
{"series": "The ions of PdF₂₋ₙ(hfac)ₙ, in the gas", "what_changes": "the number of F ligands that hfac replaces, n", "about": "These values are gathered from the members' own records, and the series may have further members that aren't given here. A pair of members is compared in the methods that have both. The methods disagree on it if two put it in opposite orders, each by more than any stated margin, and it's otherwise too close to tell if one is within that margin. Signs are counted likewise. A percentage is null where the mean size is within the margin. Agreement between methods doesn't show that they're right.", "quantities": [{"quantity": "the vertical ionisation energy, in eV", "methods_and_checks": ["Single points in PySCF, in a triple-zeta basis with diffuse functions (quadruple zeta for CCSD(T)), on ωB97X-D3(BJ) structures, with a shared spin–orbit shift and, unless the value is vertical, zero-point energy. A member may never have been made. The check that follows covers only the members that are marked as within it. On 24 measured vertical ionisation energies of transition metals' compounds (d⁰ and d¹⁰ halides and oxides, metallocenes and two carbonyls), ωB97M-V is off by a mean of 0.22 eV (2.3%), which passes the limit of 5% that was set beforehand, as do its trends."], "members": [{"member": "PdF2", "note": "The singlet of PdF2 lies too close to its triplet to be sure of its spin.", "ωB97M-V": 11.85, "PBE0-D3(BJ)": 11.59, "r²SCAN-D4": 11.16, "B2GP-PLYP-D3(BJ)": 11.56, "CCSD(T)": 11.74}, {"member": "PdF(hfac)", "note": "In the reference determinant of B2GP-PLYP-D3(BJ), PdF(hfac)⁺ at the neutral's structure is a mixture of spins (⟨S²⟩ is 0.96, against 0.75 for a pure doublet), which makes B2GP-PLYP-D3(BJ) less sure.", "ωB97M-V": 10.25, "PBE0-D3(BJ)": 10.0, "r²SCAN-D4": 9.57, "B2GP-PLYP-D3(BJ)": 10.49}, {"member": "Pd(hfac)2", "ωB97M-V": 9.78, "PBE0-D3(BJ)": 9.34, "r²SCAN-D4": 8.99, "B2GP-PLYP-D3(BJ)": 9.96}], "agreement": {"margin": 0.05, "all methods": {"on_each_member's_sign": {"agree": 3, "disagree": 0}, "on_each_pair's_order": {"agree": 3, "disagree": 0}}, "PBE0-D3(BJ) against ωB97M-V": {"on_each_member's_sign": {"agree": 3, "disagree": 0}, "on_each_pair's_order": {"agree": 3, "disagree": 0}, "mean_difference": -0.317, "mean_absolute_difference_as_percent_of_the_mean_size": 3.0, "mean_absolute_difference_in_changes_between_members_as_percent_of_their_mean_size": 9.2}, "r²SCAN-D4 against ωB97M-V": {"on_each_member's_sign": {"agree": 3, "disagree": 0}, "on_each_pair's_order": {"agree": 3, "disagree": 0}, "mean_difference": -0.72, "mean_absolute_difference_as_percent_of_the_mean_size": 6.8, "mean_absolute_difference_in_changes_between_members_as_percent_of_their_mean_size": 5.3}, "B2GP-PLYP-D3(BJ) against ωB97M-V": {"on_each_member's_sign": {"agree": 3, "disagree": 0}, "on_each_pair's_order": {"agree": 3, "disagree": 0}, "mean_difference": 0.0433, "mean_absolute_difference_as_percent_of_the_mean_size": 2.2, "mean_absolute_difference_in_changes_between_members_as_percent_of_their_mean_size": 25.6}}}, {"quantity": "the adiabatic ionisation energy, in eV", "methods_and_checks": ["Single points in PySCF, in a triple-zeta basis with diffuse functions (quadruple zeta for CCSD(T)), on ωB97X-D3(BJ) structures, with a shared spin–orbit shift and, unless the value is vertical, zero-point energy. A member may never have been made. Each ion has the lowest form that any start reached. Other isomers weren't searched for, and may lie lower. The check that follows covers only the members that are marked as within it. On 23 measured adiabatic ionisation energies of transition metals' compounds (small oxides, carbonyls, Cp compounds and three monofluorides), ωB97M-V is off by a mean of 0.22 eV (2.9%), which passes the limit of 5% that was set beforehand, as do its trends."], "members": [{"member": "PdF2", "note": "The singlet of PdF2 lies too close to its triplet to be sure of its spin. The doublet of PdF2⁺ lies too close to its quartet to be sure of its spin.", "ωB97M-V": 11.64, "PBE0-D3(BJ)": 11.4, "r²SCAN-D4": 11.05, "B2GP-PLYP-D3(BJ)": 11.42, "CCSD(T)": 11.56}, {"member": "PdF(hfac)", "note": "In r²SCAN-D4 the adiabatic ionisation energy is above the vertical one, by up to 0.11 eV in electronic energy, which a method's own lowest structures and states couldn't give. These are single points on ωB97X-D3(BJ)'s, so at least one of the two values is poor there. In the reference determinant of B2GP-PLYP-D3(BJ), PdF(hfac)⁺ is a mixture of spins (⟨S²⟩ is 0.95, against 0.75 for a pure doublet), which makes B2GP-PLYP-D3(BJ) less sure.", "ωB97M-V": 9.87, "PBE0-D3(BJ)": 9.84, "r²SCAN-D4": 9.64, "B2GP-PLYP-D3(BJ)": 10.09}, {"member": "Pd(hfac)2", "ωB97M-V": 9.47, "PBE0-D3(BJ)": 9.28, "r²SCAN-D4": 9.04, "B2GP-PLYP-D3(BJ)": 9.6}], "agreement": {"margin": 0.05, "all methods": {"on_each_member's_sign": {"agree": 3, "disagree": 0}, "on_each_pair's_order": {"agree": 3, "disagree": 0}}, "PBE0-D3(BJ) against ωB97M-V": {"on_each_member's_sign": {"agree": 3, "disagree": 0}, "on_each_pair's_order": {"agree": 3, "disagree": 0}, "mean_difference": -0.153, "mean_absolute_difference_as_percent_of_the_mean_size": 1.5, "mean_absolute_difference_in_changes_between_members_as_percent_of_their_mean_size": 9.7}, "r²SCAN-D4 against ωB97M-V": {"on_each_member's_sign": {"agree": 3, "disagree": 0}, "on_each_pair's_order": {"agree": 3, "disagree": 0}, "mean_difference": -0.417, "mean_absolute_difference_as_percent_of_the_mean_size": 4.0, "mean_absolute_difference_in_changes_between_members_as_percent_of_their_mean_size": 16.6}, "B2GP-PLYP-D3(BJ) against ωB97M-V": {"on_each_member's_sign": {"agree": 3, "disagree": 0}, "on_each_pair's_order": {"agree": 3, "disagree": 0}, "mean_difference": 0.0433, "mean_absolute_difference_as_percent_of_the_mean_size": 1.8, "mean_absolute_difference_in_changes_between_members_as_percent_of_their_mean_size": 20.3}}}, {"quantity": "the adiabatic electron affinity, in eV", "methods_and_checks": ["Single points in PySCF, in a triple-zeta basis with diffuse functions (quadruple zeta for CCSD(T)), on ωB97X-D3(BJ) structures, with a shared spin–orbit shift and, unless the value is vertical, zero-point energy. A member may never have been made. Each ion has the lowest form that any start reached. Other isomers weren't searched for, and may lie lower. The check that follows covers only the members that are marked as within it. On 36 measured adiabatic electron affinities of transition metals' compounds (mostly oxides and carbonyls, with only two halides), ωB97M-V is off by a mean of 0.20 eV (9.8%), which passes the limit of 12% that was set beforehand, as do its trends."], "members": [{"member": "PdF2", "note": "The singlet of PdF2 lies too close to its triplet to be sure of its spin.", "ωB97M-V": 3.52, "PBE0-D3(BJ)": 3.3, "r²SCAN-D4": 3.11, "B2GP-PLYP-D3(BJ)": 3.58, "CCSD(T)": 3.52}, {"member": "PdF(hfac)", "ωB97M-V": 3.33, "PBE0-D3(BJ)": 3.16, "r²SCAN-D4": 3.01, "B2GP-PLYP-D3(BJ)": 3.34}, {"member": "Pd(hfac)2", "ωB97M-V": 2.87, "PBE0-D3(BJ)": 2.66, "r²SCAN-D4": 2.48, "B2GP-PLYP-D3(BJ)": 2.8}], "agreement": {"margin": 0.05, "all methods": {"on_each_member's_sign": {"agree": 3, "disagree": 0}, "on_each_pair's_order": {"agree": 3, "disagree": 0}}, "PBE0-D3(BJ) against ωB97M-V": {"on_each_member's_sign": {"agree": 3, "disagree": 0}, "on_each_pair's_order": {"agree": 3, "disagree": 0}, "mean_difference": -0.2, "mean_absolute_difference_as_percent_of_the_mean_size": 6.2, "mean_absolute_difference_in_changes_between_members_as_percent_of_their_mean_size": 7.7}, "r²SCAN-D4 against ωB97M-V": {"on_each_member's_sign": {"agree": 3, "disagree": 0}, "on_each_pair's_order": {"agree": 3, "disagree": 0}, "mean_difference": -0.373, "mean_absolute_difference_as_percent_of_the_mean_size": 11.5, "mean_absolute_difference_in_changes_between_members_as_percent_of_their_mean_size": 13.8}, "B2GP-PLYP-D3(BJ) against ωB97M-V": {"on_each_member's_sign": {"agree": 3, "disagree": 0}, "on_each_pair's_order": {"agree": 3, "disagree": 0}, "mean_difference": 0.0, "mean_absolute_difference_as_percent_of_the_mean_size": 1.4, "mean_absolute_difference_in_changes_between_members_as_percent_of_their_mean_size": 20.0}}}, {"quantity": "the peak of the total cross section for ionisation by electrons, in Å²", "methods_and_checks": ["The binary-encounter-Bethe (BEB) model, on PySCF's Hartree–Fock orbitals with its threshold moved to DFT's ionisation energy, or on G₀W₀'s levels from ωB97X-D3(BJ). Both have core potentials beyond Ne. On 1 measured peak cross section of a transition metal's compound, BEB on Hartree–Fock's levels is off by 0.30 Å² (2.0%), but that is too few to judge."], "members": [{"member": "PdF2", "note": "The singlet of PdF2 lies too close to its triplet to be sure of its spin.", "BEB on Hartree–Fock's levels": 6.13, "BEB on G₀W₀'s levels": 7.77}, {"member": "PdF(hfac)", "BEB on Hartree–Fock's levels": 19.6, "BEB on G₀W₀'s levels": 24.3}, {"member": "Pd(hfac)2", "BEB on Hartree–Fock's levels": 33.0}], "agreement": {"BEB on G₀W₀'s levels against BEB on Hartree–Fock's levels": {"on_each_member's_sign": {"agree": 2, "disagree": 0}, "on_each_pair's_order": {"agree": 1, "disagree": 0}, "mean_difference": 3.17, "mean_absolute_difference_as_percent_of_the_mean_size": 24.6, "mean_absolute_difference_in_changes_between_members_as_percent_of_their_mean_size": 22.7}}}, {"quantity": "the mean static electronic polarisability, in Å³", "methods_and_checks": ["ωB97M-V without its VV10 term, in PySCF, with all electrons in x2c-TZVPPall and diffuse functions. The polarisability is the electronic part alone, from the dipole in small static fields. The check that follows covers only the members that are marked as within it. On 16 measured polarisabilities (of hydrides, halides, three metallocenes and OsO4), ωB97M-V is off by a mean of 0.31 Å³ (3.6%), which passes the limit of 6% that was set beforehand, as do its trends."], "members": [{"member": "PdF2", "note": "The singlet of PdF2 lies too close to its triplet to be sure of its spin.", "ωB97M-V": 4.67}, {"member": "PdF(hfac)", "ωB97M-V": 15.8}, {"member": "Pd(hfac)2", "ωB97M-V": 27.6}]}]}